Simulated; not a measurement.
{"material": "KAu4Sn6", "space_group": "Fddd (70)", "method": "Plane-wave PAW DFT in our DFT code, on a perfect, fully ordered crystal, which may really be disordered, or stable only at another pressure or temperature. The main method, r²SCAN, relaxed it at 0 K within its space group, and searched its primitive cell for a lower electronic or magnetic state. Its Fermi surface is in r²SCAN, PBEsol, LAK (the meta-GGA of Lebeda, Aschebrock and Kümmel), HSE06 and r²SCAN with spin–orbit coupling, all from that structure and any moments, with no further search. Spin–orbit coupling is left out unless it's named. The interpolated bands were cut into sheets at a row of energies, for a thermal mean at 295 K, and Chambers's formula was summed over the electrons' semiclassical orbits on them, without magnetic breakdown. Except in any section on phonons, the scattering isn't calculated. Every state is assumed to have either the same mean free path λ or the same relaxation time, whose size then cancels from the weak-field Hall coefficient. In r²SCAN, PBEsol, LAK, HSE06 and r²SCAN with spin–orbit coupling the sheets are the program's coarser ones, since the run with the usual ones failed. The Hall tensors for assumed scattering in r²SCAN, PBEsol, LAK, HSE06 and r²SCAN with spin–orbit coupling, at 295 K, and any bands' parts of them, come instead from further runs, in which our own code summed the weak-field limit of Chambers's formula over the sheets' triangles, with no orbits. Those sheets were cut at the usual accuracy, though in LAK, HSE06 and r²SCAN with spin–orbit coupling without the program's optional refinement.", "definitions": "The Hall tensor R is that of E = (R B) × J, and is negative for electrons. Its mean is a third of its trace. The Hall density is 1/|eR|, from that mean, and counts the carriers only for a single round pocket. ρλ is the resistivity times an equal path, and its mean is that of the mean conductivity. The Hall mobility is the size of the mean R over the mean resistivity, so in an anisotropic metal it mixes directions. It's left out where the anisotropy is extreme, or puts it above the mobility for every choice of axes. The ballistic conductance is per area of the named plane. x lies along a, y in the plane of a and b, and z at right angles to both.", "tests": "Our tests, as shares of a Hall tensor's largest component (or of 0.5e-10 m³/C, if that is more), for assumed scattering: in the main method, finer meshes and sheets moved about 4,000 metals' tensors at 0 K by a median 0.3%, about one in 100 by over 10%, and the worst by 56%. Our own sum over the triangles stands in for the orbits where the usual sheets failed, where ρλ differs over tenfold between directions, or where the tensors at 0 and 295 K lie very far apart. In PBEsol, VASP with BoltzTraP2 repeated 131 cells of up to 8 atoms within a median 2.5% for equal paths and 5% for equal times, though a tenth were over about 20% off, and the worst 73%. The finer settings moved the mean transverse magnetoresistance at 100 T nm by a median 0.3% of itself and up to 20%, where it's over 0.001%. HSE06's k-mesh is twice as coarse as the others', and neither it nor the phonons' meshes were tested.", "lab_check": "Our Hall coefficients missed their lab check, which was fixed beforehand for equal paths. In 15 nonmagnetic compounds at room temperature, two of them silicides and none an aluminide, the main method's differed from the measured ones by a median 59%, with one sign wrong, and 5 of 14 elements' signs were wrong too. For equal times the compounds' differed by 57%, with no sign wrong. With the phonons' own scattering they differed by 39%, with no sign wrong, in the 14 that gave a value. Most of the measurements are of films or were read off figures, and three doubtful ones were left out. Other studies of three of our worst misses, which we looked for only afterwards, differ from those used by up to tenfold and lie nearer to ours, so these figures may overstate our errors up to twofold.", "doubts": ["Some of these results are doubtful; see the notes after them."], "with_the_phonons'_scattering": "Its phonons weren't calculated, so its stability is unchecked too.", "Hall_coefficient_at_295_K_for_assumed_scattering_1e-10_m3_C": {"r²SCAN": {"equal_mean_free_paths": {"field along a": 10.7, "field along b": 4.09, "field along c": 5.78, "mean": 6.85}, "equal_relaxation_times": {"field along a": 7.82, "field along b": 11.0, "field along c": 1.76, "mean": 6.84}}, "PBEsol": {"equal_mean_free_paths": {"field along a": 7.97, "field along b": 3.23, "field along c": 5.63, "mean": 5.61}, "equal_relaxation_times": {"field along a": 6.27, "field along b": 10.7, "field along c": 2.73, "mean": 6.56}}, "LAK": {"equal_mean_free_paths": {"field along a": 14.5, "field along b": 6.07, "field along c": 6.08, "mean": 8.89}, "equal_relaxation_times": {"field along a": 9.1, "field along b": 9.66, "field along c": 1.46, "mean": 6.74}}, "HSE06": {"equal_mean_free_paths": {"field along a": 12.7, "field along b": 5.64, "field along c": 6.21, "mean": 8.17}, "equal_relaxation_times": {"field along a": 8.39, "field along b": 11.1, "field along c": 1.72, "mean": 7.08}}, "r²SCAN with spin–orbit coupling": {"equal_mean_free_paths": {"field along a": 12.8, "field along b": 8.84, "field along c": 4.86, "mean": 8.85}, "equal_relaxation_times": {"field along a": 8.53, "field along b": 13.7, "field along c": 1.32, "mean": 7.84}}}, "its_mean_for_equal_paths": {"sign": "All 5 methods with a value have it positive, though they share that assumption.", "range_across_methods_1e-10_m3_C": 3.28, "as_percent_of_their_mean_size": 43.0}, "from_that_mean": {"r²SCAN": {"sign": "as of holes", "Hall_density_1e22_per_cm3": 0.912, "Hall_density_per_atom": 0.225, "Hall_mobility_for_each_nm_of_path_cm2_V_s": 2.59}, "PBEsol": {"sign": "as of holes", "Hall_density_1e22_per_cm3": 1.11, "Hall_density_per_atom": 0.275, "Hall_mobility_for_each_nm_of_path_cm2_V_s": 2.14}, "LAK": {"sign": "as of holes", "Hall_density_1e22_per_cm3": 0.702, "Hall_density_per_atom": 0.173, "Hall_mobility_for_each_nm_of_path_cm2_V_s": 3.36}, "HSE06": {"sign": "as of holes", "Hall_density_1e22_per_cm3": 0.764, "Hall_density_per_atom": 0.189, "Hall_mobility_for_each_nm_of_path_cm2_V_s": 3.14}, "r²SCAN with spin–orbit coupling": {"sign": "as of holes", "Hall_density_1e22_per_cm3": 0.705, "Hall_density_per_atom": 0.174, "Hall_mobility_for_each_nm_of_path_cm2_V_s": 3.07}}, "by_band_in_r²SCAN_for_equal_paths": {"about": "The bands near the Fermi level, upwards in energy, but for those with next to no part. Two that a screw axis sticks together on a face of the zone count as one.", "bands": [{"percent_of_the_conductivity": 0.0, "part_of_the_mean_Hall_coefficient_1e-10_m3_C": 0.018}, {"percent_of_the_conductivity": 1.9, "part_of_the_mean_Hall_coefficient_1e-10_m3_C": 1.96}, {"percent_of_the_conductivity": 12.0, "part_of_the_mean_Hall_coefficient_1e-10_m3_C": 5.9}, {"percent_of_the_conductivity": 38.2, "part_of_the_mean_Hall_coefficient_1e-10_m3_C": 2.9}, {"percent_of_the_conductivity": 45.8, "part_of_the_mean_Hall_coefficient_1e-10_m3_C": -0.571}, {"percent_of_the_conductivity": 2.0, "part_of_the_mean_Hall_coefficient_1e-10_m3_C": -3.36}, {"percent_of_the_conductivity": 0.0, "part_of_the_mean_Hall_coefficient_1e-10_m3_C": -0.008}]}, "magnetoresistance": {"about": "The rise of the resistivity in a field, in % and to no finer than 0.001, for equal paths. It depends only on the field times the path. A mean is over fields and currents along x, y and z. These values have no lab check.", "transverse_mean": {"r²SCAN": {"100 T nm": 7.3, "1000 T nm": 130.0}, "PBEsol": {"100 T nm": 7.4, "1000 T nm": 130.0}, "LAK": {"100 T nm": 7.4, "1000 T nm": 130.0}, "HSE06": {"100 T nm": 7.3, "1000 T nm": 130.0}, "r²SCAN with spin–orbit coupling": {"100 T nm": 6.2, "1000 T nm": 120.0}}, "longitudinal_mean": {"r²SCAN": {"100 T nm": 3.9, "1000 T nm": 38.0}, "PBEsol": {"100 T nm": 4.1, "1000 T nm": 42.0}, "LAK": {"100 T nm": 3.7, "1000 T nm": 34.0}, "HSE06": {"100 T nm": 4.0, "1000 T nm": 39.0}, "r²SCAN with spin–orbit coupling": {"100 T nm": 3.2, "1000 T nm": 34.0}}, "in_r²SCAN_at_100_T_nm": {"field along x": {"current along x": 2.8, "current along y": 7.5, "current along z": 7.9}, "field along y": {"current along x": 2.8, "current along y": 3.4, "current along z": 7.1}, "field along z": {"current along x": 6.2, "current along y": 12.0, "current along z": 5.6}}}, "Fermi_surface": {"r²SCAN": {"rho_lambda_1e-16_ohm_m2": {"along a": 22.1, "along b": 19.4, "along c": 59.6, "mean": 26.4}, "mean_speed_1e5_m_s": 7.06, "ballistic_conductance_1e15_S_m2": {"(001)": 0.163, "(100)": 0.316, "(010)": 0.339, "(110)": 0.327, "(101)": 0.304, "(011)": 0.324, "(111)": 0.319}}, "PBEsol": {"rho_lambda_1e-16_ohm_m2": {"along a": 21.8, "along b": 19.7, "along c": 56.6, "mean": 26.2}, "mean_speed_1e5_m_s": 6.45, "ballistic_conductance_1e15_S_m2": {"(001)": 0.169, "(100)": 0.321, "(010)": 0.338, "(110)": 0.328, "(101)": 0.309, "(011)": 0.324, "(111)": 0.32}}, "LAK": {"rho_lambda_1e-16_ohm_m2": {"along a": 22.2, "along b": 19.5, "along c": 59.6, "mean": 26.5}, "mean_speed_1e5_m_s": 7.44, "ballistic_conductance_1e15_S_m2": {"(001)": 0.162, "(100)": 0.315, "(010)": 0.338, "(110)": 0.326, "(101)": 0.304, "(011)": 0.323, "(111)": 0.319}}, "HSE06": {"rho_lambda_1e-16_ohm_m2": {"along a": 22.2, "along b": 18.5, "along c": 61.3, "mean": 26.0}, "mean_speed_1e5_m_s": 7.75, "ballistic_conductance_1e15_S_m2": {"(001)": 0.161, "(100)": 0.317, "(010)": 0.351, "(110)": 0.334, "(101)": 0.305, "(011)": 0.336, "(111)": 0.326}}, "r²SCAN with spin–orbit coupling": {"rho_lambda_1e-16_ohm_m2": {"along a": 22.7, "along b": 22.3, "along c": 65.8, "mean": 28.8}, "mean_speed_1e5_m_s": 6.13, "ballistic_conductance_1e15_S_m2": {"(001)": 0.149, "(100)": 0.298, "(010)": 0.299, "(110)": 0.304, "(101)": 0.287, "(011)": 0.287, "(111)": 0.296}}}, "at_0_K": {"Hall_coefficient_1e-10_m3_C": {"r²SCAN": {"equal_mean_free_paths": {"field along a": 12.0, "field along b": 3.87, "field along c": 6.64, "mean": 7.49}, "equal_relaxation_times": {"field along a": 8.38, "field along b": 11.8, "field along c": 1.77, "mean": 7.31}}}, "largest_change_of_a_component_with_finer_meshes_and_sheets_in_r²SCAN": {"equal_mean_free_paths": {"1e-10_m3_C": 0.03, "percent_of_the_largest_component": 0.2}, "equal_relaxation_times": {"1e-10_m3_C": 0.016, "percent_of_the_largest_component": 0.1}}}, "copper_calculated_likewise": {"Hall_coefficient_at_295_K_1e-10_m3_C": {"with_the_phonons'_scattering": {"r²SCAN": -0.399, "PBEsol": -0.389, "RPBE": -0.477}, "equal_mean_free_paths": {"r²SCAN": -0.357, "PBEsol": -0.358, "LAK": -0.35, "HSE06": -0.375}, "equal_relaxation_times": {"r²SCAN": -0.452, "PBEsol": -0.453, "LAK": -0.444, "HSE06": -0.472}}, "transverse_magnetoresistance_at_100_T_nm_percent": {"r²SCAN": 0.027, "PBEsol": 0.027, "LAK": 0.027, "HSE06": 0.028}}, "structure_in_r²SCAN": {"conventional_cell": {"lengths_A": [8.8189, 10.0996, 24.3966], "angles_deg": [90.0, 90.0, 90.0]}, "primitive_vectors_A": [[0.0, 5.0498, 12.1983], [4.4095, 0.0, 12.1983], [4.4095, 5.0498, 0.0]], "fractional_sites": [["K", 0.75, 0.75, 0.75], ["K", 0.5, 0.5, 0.5], ["Au", 0.943, 0.943, 0.557], ["Au", 0.557, 0.557, 0.943], ["Au", 0.307, 0.307, 0.693], ["Au", 0.693, 0.693, 0.307], ["Au", 0.0631, 0.0631, 0.4369], ["Au", 0.4369, 0.4369, 0.0631], ["Au", 0.1869, 0.1869, 0.8131], ["Au", 0.8131, 0.8131, 0.1869], ["Sn", 0.1034, 0.3966, 0.1034], ["Sn", 0.3966, 0.1034, 0.3966], ["Sn", 0.1466, 0.8534, 0.1466], ["Sn", 0.8534, 0.1466, 0.8534], ["Sn", 0.1346, 0.633, 0.8623], ["Sn", 0.633, 0.1346, 0.3701], ["Sn", 0.8623, 0.3701, 0.1346], ["Sn", 0.3701, 0.8623, 0.633], ["Sn", 0.1154, 0.617, 0.3877], ["Sn", 0.617, 0.1154, 0.8799], ["Sn", 0.3877, 0.8799, 0.1154], ["Sn", 0.8799, 0.3877, 0.617]]}, "notes_on_the_results": {"doubts": ["In HSE06 the program warned of a possible lower state, with a gap or unpaired spins, though true metals can get that warning too. None was searched for.", "In r²SCAN its ρλ differs 3.1-fold between directions, so a polycrystal's Hall coefficient can lie far from this mean."]}, "run_times": ["relaxation of the crystal in our DFT code, with no result as it ran out of memory: 1,759 s on 32 vCPUs (AMD EPYC 9755).", "r²SCAN relaxation of the crystal, with a search for lower electronic states, in our DFT code (22 atoms): 58 s on one H100.", "r²SCAN Fermi sheets at 295 K, with their orbits in a magnetic field, in our DFT code, in which at least one calculation stopped for want of memory: 940 s on 16 vCPUs (Intel Xeon).", "r²SCAN Fermi sheets at 295 K, with their orbits in a magnetic field, in our DFT code (22 atoms): 543 s on 16 vCPUs (Intel Xeon).", "r²SCAN Fermi sheets at 0 K, with their orbits in a magnetic field, in our DFT code, 2 runs (22 atoms): 137 to 362 s each on 16 vCPUs (Intel Xeon).", "PBEsol Fermi sheets at 295 K, with their orbits in a magnetic field, in our DFT code, in which at least one calculation stopped for want of memory: 472 s on 16 vCPUs (Intel Xeon).", "PBEsol Fermi sheets at 295 K, with their orbits in a magnetic field, in our DFT code (22 atoms): 303 s on 16 vCPUs (AMD EPYC).", "LAK Fermi sheets at 295 K, with their orbits in a magnetic field, in our DFT code, in which at least one calculation stopped for want of memory: 277 s on 16 vCPUs (AMD EPYC).", "LAK Fermi sheets at 295 K, with their orbits in a magnetic field, in our DFT code (22 atoms): 237 s on 16 vCPUs (AMD EPYC).", "HSE06 Fermi sheets at 295 K, with their orbits in a magnetic field, in our DFT code, in which at least one calculation stopped for want of memory: 1,070 s on 16 vCPUs (Intel Xeon).", "HSE06 Fermi sheets at 295 K, with their orbits in a magnetic field, in our DFT code (22 atoms): 270 s on 16 vCPUs (AMD EPYC).", "r²SCAN with spin–orbit coupling Fermi sheets at 295 K, with their orbits in a magnetic field, in our DFT code, in which at least one calculation stopped for want of memory, 2 runs: 237 to 495 s each on 16 vCPUs (Intel Xeon).", "r²SCAN with spin–orbit coupling Fermi sheets at 295 K, with their orbits in a magnetic field, in our DFT code (22 atoms): 540 s on 32 vCPUs (AMD EPYC 9755).", "r²SCAN Fermi sheets at 295 K, for the sum over their triangles, in our DFT code, in which at least one calculation stopped for want of memory: 156 s on 16 vCPUs (AMD EPYC).", "r²SCAN Fermi sheets at 295 K, for the sum over their triangles, in our DFT code (22 atoms): 1,962 s on 32 vCPUs (Intel Xeon).", "PBEsol Fermi sheets at 295 K, for the sum over their triangles, in our DFT code, in which at least one calculation stopped for want of memory, 2 runs: 177 to 260 s each on 16 vCPUs (AMD EPYC, Intel Xeon).", "PBEsol Fermi sheets at 295 K, for the sum over their triangles, in our DFT code, 2 runs (22 atoms): 114 to 1,870 s each on 32 vCPUs (AMD EPYC, Intel Xeon).", "LAK Fermi sheets at 295 K, for the sum over their triangles, in our DFT code, in which at least one calculation stopped for want of memory: 159 s on 16 vCPUs (AMD EPYC).", "LAK Fermi sheets at 295 K, for the sum over their triangles, in our DFT code (22 atoms): 209 s on 32 vCPUs (AMD EPYC).", "HSE06 Fermi sheets at 295 K, for the sum over their triangles, in our DFT code, in which at least one calculation stopped for want of memory: 1,319 s on 16 vCPUs (Intel Xeon).", "HSE06 Fermi sheets at 295 K, for the sum over their triangles, in our DFT code (22 atoms): 706 s on 32 vCPUs (Intel Xeon).", "r²SCAN with spin–orbit coupling Fermi sheets at 295 K, for the sum over their triangles, in our DFT code, in which at least one calculation stopped for want of memory: 199 s on 16 vCPUs (AMD EPYC).", "r²SCAN with spin–orbit coupling Fermi sheets at 295 K, for the sum over their triangles, in our DFT code, in which at least one calculation stopped for want of memory: 833 s on 32 vCPUs (AMD EPYC).", "r²SCAN with spin–orbit coupling Fermi sheets at 295 K, for the sum over their triangles, in our DFT code (22 atoms): 360 s on 32 vCPUs (AMD EPYC)."]}